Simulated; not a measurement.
{"formula": "CsKThF6", "space_group": "P-31c", "property": "electric field gradients and quadrupole couplings", "method": {"name": "r²SCAN", "program": "dft", "known_error": "In our tests on 74 crystals, 83 quadrupole couplings of various elements lay typically 10% from the measured ones, and within 25% four times in five, though small ones can be far off."}, "notes": ["The gradients are for atoms at rest. Vzz is the tensor's principal value of largest size. A coupling is the size of eQVzz/h, for the isotope's tabulated quadrupole moment Q (Stone, IAEA, INDC(NDS)-0833, 2021).", "Spin–orbit coupling is left out, which can move the gradients at and beside Th. In our tests it moved some heavy elements' by next to nothing, and Bi's in Bi₂Se₃ by over half.", "We haven't compared a gradient at Th with measurement, so the known error doesn't cover it.", "The remaining notes are on the crystal's structure and ground state.", "The gap of a halide in r²SCAN is typically 25 to 35% too narrow, by our tests.", "With spin–orbit coupling a gap in r²SCAN is usually too narrow, so it needn't be nearer the real one than the gap without."], "structure": {"cell": {"a": 6.766, "c": 11.459}, "sites": [["Cs", "2b", 0, 0, 0], ["K", "2c", "1/3", "2/3", 0.25], ["Th", "2d", "2/3", "1/3", 0.25], ["F", "12i", 0.0455, 0.3955, 0.646]], "relaxed_in": "r²SCAN", "starting_structure": "a calculated one from the Alexandria database"}, "values": {"sites": {"Cs": {"Vzz_1e21_V_per_m2": 2.58, "asymmetry": 0.0, "isotope": "133Cs", "quadrupole_coupling_size_MHz": 0.214, "highest_NQR_line_MHz": 0.046}, "K": {"Vzz_1e21_V_per_m2": 1.5, "asymmetry": 0.0, "Vzz_axis": "along c", "isotope": "39K", "quadrupole_coupling_size_MHz": 2.19, "highest_NQR_line_MHz": 1.1}, "Th": {"Vzz_1e21_V_per_m2": 29.1, "asymmetry": 0.0, "isotope": "229Th", "quadrupole_coupling_size_MHz": 2190, "highest_NQR_line_MHz": 657}, "F": {"Vzz_1e21_V_per_m2": 0.76, "asymmetry": 0.21}}}, "ground_state": {"method": "r²SCAN", "program": "dft", "energy_above_hull_meV_per_atom": 123, "magnetic_order": "none"}, "run_times": {"this_property": ["r²SCAN single point with electric field gradients (18 atoms, 144 k-points): 23 s on 4 vCPUs (Intel Xeon)."]}}